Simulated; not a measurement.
{"formula": "Ba3Bi2FeO9", "space_group": "P-3m1", "property": "relaxed structure and formation energy", "method": {"name": "r²SCAN+U (U = 2.5 eV on Fe)", "program": "dft", "known_error": "On oxides and halides with a U in our tests, it missed measured formation enthalpies by 0.03 eV per atom and volumes by 1% on average. Its competing phases and elements may have used any of our builds. Put on one zero, their energies agreed within 0.13 meV per atom in nine of ten, but about one magnetic run in fifty ended in another state."}, "notes": ["A learned potential took the relaxation's first steps, and DFT finished it. No distortion of lower symmetry was looked for, except any that an order of spins or orbitals brings, so the crystal may be unstable against one.", "The values with spin–orbit coupling rest on a further run, with no atom moved and the spins started along c. All the others leave it out. In our tests on four compounds of Pb, formation energies lay 0.12 eV per atom below measured enthalpies on average without the coupling, and 0.03 below with it.", "The hull is built from a list of measured and predicted phases of these elements, in the same method. Most of those were relaxed by a learned potential and then loosely by DFT, which in a few left the potential's cell as it was.", "The energies of the metals with a U, and of O₂, F₂ and Cl₂, each have a shift that is fitted to measured formation enthalpies.", "The states at the Fermi level are averaged over about 0.1 eV.", "A label such as Ba1 counts that element's sites, in the structure's order.", "The formation energy is relative to bcc Ba, rhombohedral Bi, Fe's fitted energy and O₂'s fitted energy.", "Our list of phases has no other structure of this formula, so none was compared.", "A non-collinear magnetic order, of which none was calculated, may be lower.", "r²SCAN+U can choose the wrong magnetic order, or give one to a crystal that really has none."], "caution": "Some of these results are doubtful; see the notes after them.", "structure": {"cell": {"a": 5.947, "c": 7.312}, "sites": [["Ba", "1a", 0, 0, 0], ["Ba", "2d", "1/3", "2/3", 0.3386], ["Bi", "2d", "1/3", "2/3", 0.8208], ["Fe", "1b", 0, 0, 0.5], ["O", "3e", 0.5, 0, 0], ["O", "6i", 0.1606, 0.8394, 0.6595]], "relaxed_in": "r²SCAN+U (U = 2.5 eV on Fe)", "before_relaxation": {"source": "a calculated one from the Alexandria database", "space_group": "P-3m1", "cell": {"a": 6.027, "c": 7.412}, "sites": [["Ba", "1a", 0, 0, 0], ["Ba", "2d", "1/3", "2/3", 0.338], ["Bi", "2d", "1/3", "2/3", 0.8202], ["Fe", "1b", 0, 0, 0.5], ["O", "3e", 0.5, 0, 0], ["O", "6i", 0.1603, 0.8397, 0.66]]}}, "values": {"formation_energy_eV_per_atom": -2.135, "energy_above_hull_meV_per_atom": 12, "band_gap_eV": 0.0, "states_at_fermi_level_per_eV_per_atom": 0.08, "unenhanced_sommerfeld_coefficient_mJ_per_K2_per_mol_of_atoms": 0.18, "density_g_per_cm3": 7.64, "volume_Å3_per_atom": 14.93, "magnetic_order": "antiferromagnetic", "kind_of_order_is_decided_in_this_method": true, "net_moment_μB_per_formula_unit": 0.0, "formation_energy_with_spin_orbit_eV_per_atom": -2.072, "band_gap_with_spin_orbit_eV": 0.0, "states_at_fermi_level_with_spin_orbit_per_eV_per_atom": 0.08, "dimensions_of_bonding": 3, "is_polar": false, "nearest_neighbours_Å": {"Fe–O": 2.02, "Bi–O": 2.13, "Ba–O": 2.94}, "neighbours": {"Ba1": "12 O (6 at 2.97 and 6 at 2.99 Å) [BaO₁₂ cuboctahedron]", "Ba2": "12 O (3 at 2.94, 6 at 2.97 and 3 at 3.01 Å) [BaO₁₂ cuboctahedron]", "Bi": "6 O (3 at 2.13 and 3 at 2.16 Å) [BiO₆ octahedron]", "Fe": "6 O at 2.02 Å [FeO₆ octahedron]", "O1": "2 Bi at 2.16 Å (180° apart) and 4 Ba (2 at 2.97 and 2 at 3.01 Å)", "O2": "1 Fe at 2.02 Å, 1 Bi at 2.13 Å (Fe–O–Bi 178°) and 4 Ba (1 at 2.94, 2 at 2.97 and 1 at 2.99 Å)"}, "shortest_distances_of_other_pairs_Å": {"Ba–Bi": 3.53, "Ba–Fe": 3.63}, "lowest_mixture_of_other_formulas": [{"formula": "Ba2BiFeO6", "space_group": "Fm-3m", "share_of_atoms": 0.667, "formation_energy_eV_per_atom": -2.178, "structure_is_from": "Alexandria"}, {"formula": "BaBiO3", "space_group": "C2/m", "share_of_atoms": 0.333, "formation_energy_eV_per_atom": -2.083, "structure_is_from": "the Materials Project"}], "energy_above_that_mixture_meV_per_atom": 12}, "notes_on_the_results": {"notes": ["Through its 12 O, Ba1 shares faces with 6 Ba, 6 Bi and 2 Fe, and corners with 12 Ba. Through its 12 O, Ba2 shares faces with 6 Ba, 5 Bi and 3 Fe, and corners with 12 Ba. Through its 6 O, Bi shares faces with 8 Ba, and corners with 3 Bi (Bi–O–Bi 180°) and 3 Fe. Through its 6 O, Fe shares faces with 8 Ba, and corners with 6 Bi.", "The relaxed crystal is itself among the listed phases, one from Alexandria.", "In its magnetic order, a distortion shifts atoms by up to 0.01 Å, which is averaged out in the structure that is given.", "Occupations of the d shells' natural orbitals, out of 1 for each spin, with U = 2.5 eV on Fe: Fe, majority 1.00 × 3, 0.97, 0.96 and minority 0.28, 0.25, 0.11 × 2, 0.10.", "The electrons with a U may settle in several states, and this is the lowest that a search found in this cell.", "The crystal comes out as a metal with its U, which suits insulators: a U favours moments, and an order of charges or orbitals that would open a gap can be missed."]}, "run_times": {"relaxation_and_ground_state": ["The learned potential PET-OMat, first guess at the structure, which DFT may not use (15 atoms): 12 s on 4 vCPUs (AMD EPYC).", "r²SCAN+U single point, 7 runs: from 10 s (15 atoms, 48 k-points, spin-polarised) to 23 s (30 atoms, 18 k-points, spin-polarised, light settings) on 4 vCPUs (AMD EPYC), summing to 1.8 min.", "r²SCAN+U single point, 7 runs (spin-polarised): from 9 s (30 atoms, 72 k-points, light settings) to 61 s (30 atoms, 210 k-points) on 16 vCPUs (AMD EPYC), summing to 3.0 min.", "r²SCAN+U search for the lowest filling of the orbitals, 2 runs (spin-polarised, light settings): 9 s (15 atoms, 18 k-points) and 21 s (30 atoms, 8 k-points) on 4 vCPUs (AMD EPYC).", "r²SCAN+U relaxation, 3 runs (spin-polarised): from 18 s (15 atoms, 240 k-points, 6 steps) to 51 s (30 atoms, 90 k-points, 5 steps) on 16 vCPUs (AMD EPYC), summing to 1.8 min.", "r²SCAN+U single point with band energies (30 atoms, 210 k-points, bands at 164 k-points, spin-polarised): 1.8 min on 16 vCPUs (AMD EPYC).", "r²SCAN+U single point with density of states (30 atoms, 48 k-points, 384-point k-mesh for the density of states, spin-polarised): 75 s on 16 vCPUs (AMD EPYC).", "r²SCAN+U+SOC single point with density of states (30 atoms, 48 k-points, 384-point k-mesh for the density of states): 11 min on 32 vCPUs (AMD EPYC).", "Together these used 8.3 vCPU-hours."]}}